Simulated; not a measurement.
{"formula": "Cu2CoCrO4", "space_group": "P-3m1", "property": "relaxed structure and formation energy", "method": {"name": "r²SCAN+U (U = 2.3 eV on Co and 1 eV on Cr)", "program": "dft", "known_error": "On oxides and halides with a U in our tests, it missed measured formation enthalpies by 0.03 eV per atom and volumes by 1% on average. Its competing phases and elements may have used any of our builds. Put on one zero, their energies agreed within 0.13 meV per atom in nine of ten, but about one magnetic run in fifty ended in another state."}, "notes": ["A learned potential took the relaxation's first steps, and DFT finished it. No distortion of lower symmetry was looked for, except any that an order of spins or orbitals brings, so the crystal may be unstable against one.", "The hull is built from a list of measured and predicted phases of these elements, in the same method. Most of those were relaxed by a learned potential and then loosely by DFT, which in a few left the potential's cell as it was.", "The energies of the metals with a U, and of O₂, F₂ and Cl₂, each have a shift that is fitted to measured formation enthalpies.", "A label such as O1 counts that element's sites, in the structure's order.", "The formation energy is relative to fcc Cu, Co's fitted energy, Cr's fitted energy and O₂'s fitted energy.", "Our list of phases has no other structure of this formula, so none was compared.", "r²SCAN binds monovalent Cu in oxides too weakly against divalent Cu and the metal, by about 0.1 eV for each Cu atom in our test against measurement. So it makes Cu₂O unstable against CuO and Cu, though the real one is stable.", "Its gap is called direct or indirect in the zone of the magnetic cell, which is 4 times as large as the crystal's primitive cell and folds its bands.", "In our tests on oxides, the gap in r²SCAN with a U missed measured ones by 0.5 eV on average, and was about as often too wide as too narrow.", "r²SCAN+U can choose the wrong magnetic order, or give one to a crystal that really has none."], "caution": "Some of these results are doubtful; see the notes after them.", "values": {"formation_energy_eV_per_atom": -1.389, "energy_above_hull_meV_per_atom": 17, "band_gap_eV": 1.43, "gap_is_direct": false, "least_direct_gap_eV": 1.5, "density_g_per_cm3": 6.07, "volume_Å3_per_atom": 10.32, "magnetic_order": "antiferromagnetic", "kind_of_order_is_decided_in_this_method": true, "net_moment_μB_per_formula_unit": 0.0, "dimensions_of_bonding": 3, "is_polar": false, "nearest_neighbours_Å": {"Cu–O": 1.83, "Co–O": 1.93, "Cr–O": 1.97}, "neighbours": {"Cu": "2 O at 1.83 and 1.84 Å (180° apart) and 6 Cu at 2.90 Å", "Co": "6 O at 1.93 Å [CoO₆ octahedron, angles 82 to 98°]", "Cr": "6 O at 1.97 Å [CrO₆ octahedron, angles 86 to 94°]", "O1": "1 Cu at 1.83 Å and 3 Co at 1.93 Å", "O2": "1 Cu at 1.84 Å and 3 Cr at 1.97 Å"}, "shortest_distances_of_other_pairs_Å": {"Co–Co": 2.9, "Cr–Cr": 2.9, "Cu–Co": 3.25, "Cu–Cr": 3.34}, "lowest_mixture_of_other_formulas": [{"formula": "CoCr2O4", "space_group": "Fd-3m", "share_of_atoms": 0.438, "formation_energy_eV_per_atom": -2.13, "structure_is_from": "the Materials Project"}, {"formula": "CuO", "space_group": "C2/c", "share_of_atoms": 0.25, "formation_energy_eV_per_atom": -0.845, "structure_is_from": "the Materials Project"}, {"formula": "CuCoO2", "space_group": "R-3m", "share_of_atoms": 0.25, "formation_energy_eV_per_atom": -1.051, "structure_is_from": "the Materials Project"}, {"formula": "Cu", "share_of_atoms": 0.062}], "energy_above_that_mixture_meV_per_atom": 17}, "structure": {"cell": {"a": 2.898, "c": 11.349}, "sites": [["Cu", "2d", "1/3", "2/3", 0.2453], ["Co", "1a", 0, 0, 0], ["Cr", "1b", 0, 0, 0.5], ["O", "2d", "1/3", "2/3", 0.0841], ["O", "2d", "1/3", "2/3", 0.4078]], "relaxed_in": "r²SCAN+U (U = 2.3 eV on Co and 1 eV on Cr)", "before_relaxation": {"source": "a calculated one from the Open Quantum Materials Database", "space_group": "P-3m1", "cell": {"a": 2.926, "c": 11.325}, "sites": [["Cu", "2d", "1/3", "2/3", 0.2452], ["Co", "1a", 0, 0, 0], ["Cr", "1b", 0, 0, 0.5], ["O", "2d", "1/3", "2/3", 0.0837], ["O", "2d", "1/3", "2/3", 0.4075]]}}, "notes_on_the_results": {"notes": ["Through its 6 O, Co shares edges with 6 Co. Through its 6 O, Cr shares edges with 6 Cr. That count leaves out Cu.", "A non-collinear magnetic order, of which none was calculated, is likely to be lower.", "In its magnetic order, a distortion strains the crystal by up to 0.2% and shifts atoms by up to 0.02 Å, which is averaged out in the structure that is given.", "Occupations of the d shells' natural orbitals, out of 1 for each spin, with U = 2.3 eV on Co and 1 eV on Cr: Co, 0.99 × 3, 0.33 × 2 in both spins; Cr, majority 0.98 × 3, 0.32, 0.31 and minority 0.25 × 2, 0.10 × 2, 0.08."]}, "run_times": {"relaxation_and_ground_state": ["The learned potential PET-OMat, first guess at the structure, which DFT may not use (8 atoms): 8 s on 4 vCPUs (Intel Xeon).", "r²SCAN+U single point, 20 runs: from 7 s (8 atoms, 128 k-points, spin-polarised) to 25 s (16 atoms, 144 k-points, spin-polarised, light settings) on 4 vCPUs (AMD EPYC), summing to 4.3 min.", "r²SCAN+U single point, 9 runs (spin-polarised): from 11 s (32 atoms, 24 k-points, light settings) to 46 s (32 atoms, 192 k-points) on 16 vCPUs (AMD EPYC), summing to 2.8 min.", "r²SCAN+U search for the lowest filling of the orbitals, 2 runs (8 atoms, 36 k-points, spin-polarised, light settings): 68 s to 3.3 min each on 4 vCPUs (AMD EPYC).", "r²SCAN+U relaxation (8 atoms, 128 k-points, spin-polarised, 5 steps): 11 s on 4 vCPUs (AMD EPYC).", "r²SCAN+U relaxation, 2 runs (spin-polarised, 5 steps): 15 s (16 atoms, 64 k-points) and 28 s (32 atoms, 24 k-points) on 16 vCPUs (AMD EPYC).", "r²SCAN+U single point with band energies, 3 runs (32 atoms, 192 k-points, spin-polarised): from 45 s (bands at 27 k-points) to 65 s (bands at 74 k-points) on 16 vCPUs (AMD EPYC), summing to 2.7 min.", "Together these used 2.3 vCPU-hours."]}}